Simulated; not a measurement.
{"property": "charge levels of a point defect", "host": "monoclinic ZrO₂", "formula": "ZrO2", "space_group": "P2_1/c", "defect": "a vacancy of Zr", "symbol": "v_Zr", "method": "The defects' values and the gaps are calculated by DFT, and not measured. The main ones are the hybrid HSE06's, with PBE0's and r²SCAN's beside them where those were obtained. The program is the DFT code, a plane-wave PAW code, at 420 eV, with one mean-value k-point in each supercell. In every functional the cell is held at r²SCAN's lattice, and the host's sites and the distances between them are r²SCAN's. At each charge r²SCAN relaxed many starts in the small cell (sites, bonds made or broken, spins and random moves), and the best of those in the main cell. HSE06 then relaxed the best few at the charges that might be stable, with further starts where a carrier might settle on one atom. PBE0, whose gap is wider, relaxed HSE06's lowest states again. Charged cells have Kumagai and Oba's correction (Phys. Rev. B 89, 195205), by our own code, with the static permittivity. Band edges are the perfect crystal's in the same functional, a hybrid's from a coarse mesh plus r²SCAN's change to a fine one, and they aren't shifted to the measured gap. As a check of the size, r²SCAN's lowest structures were relaxed again in the large cell. There is no spin–orbit coupling, dispersion term or vibrational energy. Each run's spin is collinear and fixed. Open shells with no net spin were tried only on dangling bonds in a covalent crystal, or where some moments had turned over by themselves. Holes on separate anions were mostly tried only with parallel spins, so their net spin is undecided.", "known_error": "Against 60 measured levels of pairs, most of them in Si and none a deep one in an oxide, this method's HSE06 missed by 0.09 eV on average and by at most 0.42, so close levels or spins may be in the wrong order, and 14 of the 60 came out metastable or at or beyond a band's edge. Against 18 measured binding energies HSE06 missed by 0.21 eV on average and by at most 0.74, nearly always binding too strongly. Other functionals' values weren't checked against measurements. Levels in wide-gap oxides and nitrides are probably less sure, since they move with the share of exact exchange. The large cell moved about 95% of r²SCAN's levels and bindings by 0.09 eV or less, though it tends to move a layered host's further. Searching 61 defects again, with three times the random moves, found a lower state in HSE06 for 5 of them, by 0.2 to 0.5 eV, and at 7 of 183 stable charges.", "definitions": "Each charge has the lowest sites, shape and spin that were found for it, so a level may join states on unlike sites. Levels are thermodynamic. Stable charges, structures and unlabelled values are HSE06's. A level at or just beyond an edge is of a localised state, and may lie inside the real gap, above all where HSE06's is too narrow. Another functional's values are for the same charges, from its own valence band, and may lie outside its own gap. They're left out where no such state was obtained in it, or its lowest isn't counted. A state isn't counted if a carrier has over 30% of its weight spread on the far half of the atoms, so shallow, hydrogen-like levels are missing, and such a donor or acceptor shows as charged across the gap. Nor is one in which the host breaks down at an extreme charge, by joining its anions with more holes than the parts bring or by further atoms leaving their sites, though most that have a milder charge's shape do count, as do most pairs with v_O at +2. Such states weren't searched in full. A state's energy is its cell's less the perfect cell's, with its electrons exchanged at the valence band's top and no reservoir for its atoms. Its nearest atoms are in Å from its middle. An atom's moment is the spin in its share of the cell, which can be a neighbour's dangling bond's. A small v is a vacancy.", "notes_with_values_in_HSE06_unless_they_name_another_method": ["Some of these results are doubtful; see the notes after them."], "band_gap_eV": {"HSE06": 5.21, "PBE0": 5.97, "r2SCAN": 4.16}, "stable_charges_in_HSE06": [0, -1, -4], "charge_transition_levels": [{"transition": "(0/-1)", "above_valence_band_eV": {"HSE06": 1.96, "PBE0": 2.34, "r2SCAN": 1.13, "r2SCAN_in_the_large_cell": 1.1}, "below_conduction_band_in_HSE06_eV": 3.24}, {"transition": "(-1/-4)", "above_valence_band_eV": {"HSE06": 2.02, "PBE0": 2.41, "r2SCAN": 1.25, "r2SCAN_in_the_large_cell": 1.24}, "below_conduction_band_in_HSE06_eV": 3.19}], "levels_of_metastable_charges_between": [{"transition": "(-1/-2)", "above_valence_band_eV": {"HSE06": 2.06, "PBE0": 2.45, "r2SCAN": 1.31, "r2SCAN_in_the_large_cell": 1.33}, "below_conduction_band_in_HSE06_eV": 3.15}, {"transition": "(-2/-3)", "above_valence_band_eV": {"HSE06": 2.27, "PBE0": 2.65, "r2SCAN": 1.39, "r2SCAN_in_the_large_cell": 1.36}, "below_conduction_band_in_HSE06_eV": 2.93}, {"transition": "(-3/-4)", "above_valence_band_eV": {"HSE06": 1.73, "PBE0": 2.12, "r2SCAN": 1.05, "r2SCAN_in_the_large_cell": 1.04}, "below_conduction_band_in_HSE06_eV": 3.48}], "states": [{"method": "HSE06", "charge": 0, "stable_for_fermi_levels_eV": [0.0, 1.96], "net_spin_μB": 0, "structure": "One O lies between the sites, with 2 O at 1.40 to 1.42 Å and 1 Zr at 2.68 Å. A 3-fold site of O is empty, 1.68 Å from the O. A 7-fold site of Zr is empty, 1.04 Å from the O. The two empty sites are 2.07 Å apart.", "energy_eV": {"HSE06": 4200.828}, "of_which_Kumagai_Oba_correction_eV": 0, "nearest_atoms": ["O -0.03 -0.62 -0.11", "O -0.37 -1.68 0.74", "O -0.04 -1.08 -1.45", "O -2.85 1.31 -0.89", "Zr -1.65 0.15 -2.10", "Zr -2.14 2.55 0.75", "O 1.66 1.37 1.73", "O 2.61 -1.50 -0.98", "O 2.11 -1.41 1.97", "O 2.13 1.45 -1.10", "O -1.23 1.61 2.39", "O -0.38 1.60 -2.64", "O -0.31 3.41 0.85", "O -2.72 -1.37 -0.79"], "next_state_found": {"method": "HSE06", "higher_by_eV": {"HSE06": 0.36}, "net_spin_μB": 2, "structure": "One O lies between the sites, with 1 O at 1.19 Å. A 3-fold site of O is empty, 1.33 Å from the O. A 7-fold site of Zr is empty, 1.11 Å from the O. The two empty sites are 2.07 Å apart. Its largest moments, in μB, are 1.04 on O and 0.83 on O."}}, {"method": "HSE06", "charge": -1, "stable_for_fermi_levels_eV": [1.96, 2.02], "net_spin_μB": 1, "structure": "One O lies between the sites, with 1 O at 1.30 Å and 1 Zr at 2.75 Å. A 3-fold site of O is empty, 1.32 Å from the O. A 7-fold site of Zr is empty, 1.41 Å from the O. The two empty sites are 2.07 Å apart. Its largest moments, in μB, are 0.63 on O and 0.33 on O.", "energy_eV": {"HSE06": 4202.791}, "of_which_Kumagai_Oba_correction_eV": 0.333, "nearest_atoms": ["O -0.34 -0.40 0.28", "O -0.32 -1.64 0.66", "O -2.68 1.19 -1.06", "Zr -1.36 -0.05 -2.26", "Zr -1.97 2.41 0.55", "O 0.28 -1.05 -2.13", "O 1.82 1.27 1.56", "O 2.24 -1.52 1.79", "O 2.80 -1.60 -1.15", "O 2.28 1.35 -1.29", "O -1.11 1.56 2.28", "O -0.27 1.60 -2.83", "O -0.14 3.26 0.64", "O -2.55 -1.53 -1.01"], "next_state_found": {"method": "HSE06", "higher_by_eV": {"HSE06": 0.03}, "net_spin_μB": 1, "structure": "One O lies between the sites, with 1 O at 1.30 Å and 1 Zr at 2.38 Å. A 7-fold site of Zr is empty, 1.91 Å from the O. A 3-fold site of O is empty, 1.04 Å from the O. The two empty sites are 2.05 Å apart. Its largest moments, in μB, are 0.52 on O and 0.43 on O."}}, {"method": "HSE06", "charge": -2, "stable_for_fermi_levels_eV": null, "net_spin_μB": 0, "structure": "One O lies between the sites, with 1 O at 1.43 Å and 2 Zr at 2.26 to 2.37 Å. A 7-fold site of Zr is empty, 2.19 Å from the O. A 3-fold site of O is empty, 1.42 Å from the O. The two empty sites are 2.05 Å apart.", "energy_eV": {"HSE06": 4204.852}, "of_which_Kumagai_Oba_correction_eV": 0.784}, {"method": "HSE06", "charge": -3, "stable_for_fermi_levels_eV": null, "net_spin_μB": 1, "structure": "A 7-fold site of Zr is empty. Its largest moments, in μB, are 0.79 on O and 0.20 on O.", "energy_eV": {"HSE06": 4207.125}, "of_which_Kumagai_Oba_correction_eV": 1.484}, {"method": "HSE06", "charge": -4, "stable_for_fermi_levels_eV": [2.02, 5.21], "net_spin_μB": 0, "structure": "A 7-fold site of Zr is empty.", "energy_eV": {"HSE06": 4208.854}, "of_which_Kumagai_Oba_correction_eV": 2.274, "nearest_atoms": ["O -1.20 -1.66 0.74", "O -1.86 1.18 -0.33", "O -0.76 -0.70 -2.15", "O 0.77 1.62 1.58", "O 1.78 -1.25 -1.15", "O 1.26 1.72 -1.29", "O 1.30 -1.18 1.80"]}, {"method": "HSE06", "charge": -5, "stable_for_fermi_levels_eV": null, "net_spin_μB": 1, "structure": "One Zr lies between the sites, with 6 O at 1.93 to 2.48 Å. A 7-fold site of Zr is empty, 2.60 Å from the Zr. A 7-fold site of Zr is empty, 1.50 Å from the Zr. The two empty sites are 3.44 Å apart. Its largest moments, in μB, are 0.34 on Zr and 0.27 on Zr.", "energy_eV": {"HSE06": 4215.421}, "of_which_Kumagai_Oba_correction_eV": 3.096}], "search": {"charges_tried": [-6, -5, -4, -3, -2, -1, 0, 1, 2], "r2SCAN_relaxations_in_the_small_cell": 627, "r2SCAN_relaxations_in_the_main_cell": 53, "HSE06_relaxations": 50}, "host_crystal": {"lattice": "relaxed in r²SCAN", "primitive_cell_Å": ["5.1540 0.0000 -0.0098", "0.0000 5.2256 0.0000", "-0.8618 0.0000 5.2606"], "atoms_Å": ["Zr 0.9036 0.2201 1.5249", "Zr 3.3885 5.0055 3.7259", "Zr 3.8195 2.8328 1.0956", "Zr 0.4727 2.3927 4.1552", "O -0.1904 3.8812 2.7459", "O 4.4826 1.3444 2.5049", "O 4.0516 1.2684 5.1352", "O 0.2405 3.9572 0.1156", "O 1.6574 0.8734 3.4432", "O 2.6348 4.3522 1.8076", "O 2.2039 3.4861 4.4379", "O 2.0883 1.7394 0.8129"], "static_permittivity_in_r2SCAN_xx_yy_zz": [22.5, 21.0, 16.8], "supercells": {"small": {"atoms": 72, "nearest_image_Å": 9.6}, "main": {"atoms": 144, "nearest_image_Å": 12.5, "matrix": [[-1, -2, -1], [1, -2, 1], [-2, 1, 1]], "k_point": [0.23, -0.23, 0.208]}, "large": {"atoms": 288, "nearest_image_Å": 16}}}, "notes_on_the_results": {"notes_with_values_in_HSE06_unless_they_name_another_method": ["v_Zr(0) has more of the host's atoms off their sites than at -4, so its further carriers may be held by the rearranged host as much as by the defect.", "v_Zr(-1) has more of the host's atoms off their sites than at -4, so its further carriers may be held by the rearranged host as much as by the defect.", "In r²SCAN, at some Fermi levels, the atoms of v_Zr are lower as another defect of charge +1, which isn't counted. There: One O lies 0.83 Å from a 7-fold site of Zr, with 2 O at 1.31 to 1.40 Å. A 3-fold site of O is empty, 1.84 Å from the O. Its largest moments, in μB, are 0.40 on O, 0.39 on O and 0.10 on O.", "v_Zr(+1) has a state in which atoms of the host have joined or left their sites to take the further holes, which isn't counted. It would lie under the less positive charges for a Fermi level below 0.80 eV.", "v_Zr(+2) has a state in which atoms of the host have joined or left their sites to take the further holes, which isn't counted. It would lie under the less positive charges for a Fermi level below 0.60 eV.", "In HSE06 the host traps a hole by itself, 0.17 eV from the band's edge, so a further one that a defect holds no more than 0.05 eV deeper isn't counted."]}, "run_times": ["search of many r²SCAN relaxations, four at a time, in the small cell, 9 runs (71 atoms): 944 to 3,264 s each on 16 vCPUs (AMD EPYC).", "r²SCAN relaxation, in the main cell, 54 runs: 39 to 381 s each on 8 vCPUs (AMD EPYC).", "HSE06 band edges, in the primitive cell (12 atoms): 15 s on 32 vCPUs (AMD EPYC).", "r²SCAN band edges, in the primitive cell, 2 runs (12 atoms): 4 to 33 s each on 32 vCPUs (AMD EPYC).", "HSE06 relaxation, in the main cell, 51 runs: 6 to 27 s each on one H100.", "r²SCAN relaxation, in the large cell, 6 runs: 4 to 10 s each on one H100.", "PBE0 relaxation, in the main cell, 6 runs: 5 to 14 s each on one H100.", "PBE0 band edges, in the primitive cell (12 atoms): 13 s on 32 vCPUs (AMD EPYC)."]}